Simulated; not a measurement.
{"formula": "ScAu4In", "space_group": "C2/m", "property": "Mössbauer parameters", "of": {"nucleus": "197Au"}, "method": {"name": "r²SCAN", "program": "dft", "known_error": "Those of linear gold(I) were 11 to 38% too small, and those of square-planar gold(III) up to 1.9 mm/s off, most of all where the measured one is near zero."}, "notes": ["Spin–orbit coupling is left out, which can move the gradients at and beside Au and In. In our tests it moved some heavy elements' by next to nothing, and Bi's in Bi₂Se₃ by over half.", "The line was fitted to shifts from −1.47 to +2.45 mm/s, so one outside that range may be further off."], "values": {"sites": {"Au1": {"isomer_shift_mm_per_s": null, "quadrupole_splitting_mm_per_s": -1.45, "Vzz_1e21_V_per_m2": -13.6, "asymmetry": 0.13, "Vzz_axis": "along its bonds to Au and In"}, "Au2": {"isomer_shift_mm_per_s": null, "quadrupole_splitting_mm_per_s": -1.34, "Vzz_1e21_V_per_m2": -12.6, "asymmetry": 0.09, "Vzz_axis": "along its bonds to Au and Sc"}}}, "structure": {"cell": {"a": 9.283, "b": 3.714, "c": 6.963, "beta": 110.75}, "sites": [["Sc", "2a", 0, 0, 0], ["Au", "4i", 0.3351, 0, 0.6769], ["Au", "4i", 0.3354, 0, 0.1576], ["In", "2c", 0, 0, 0.5]], "relaxed_in": "r²SCAN", "starting_structure": "a calculated one from the Alexandria database"}, "ground_state": {"method": "r²SCAN", "program": "dft", "energy_above_hull_meV_per_atom": 19, "magnetic_order": "none"}, "notes_on_the_results": {"notes": ["The parameters are for atoms at rest. Velocities are for the γ ray of 77.3 keV. The splitting has the sign of eQVzz, for the ground level's tabulated quadrupole moment Q of +547 mb (Stone, IAEA, INDC(NDS)-0833, 2021). A site's number counts its element's sites in the structure's order.", "At Au1 the isomer shift comes out as +2.64 mm/s.", "At Au2 the isomer shift comes out as +2.99 mm/s.", "By Löwdin's projections in the DFT code, Au1's d orbitals hold 9.68 electrons, and dxy + dx²−y² − (dxz + dyz)/2 − dz² is +0.02, with z along the axis of Vzz; Au2's d orbitals hold 9.66 electrons, and dxy + dx²−y² − (dxz + dyz)/2 − dz² is +0.02, with z along the axis of Vzz. These counts move charge from anions to cations, so they compare only between sites with like neighbours, and to about 0.03 electron. A positive imbalance makes Vzz more positive, but uneven p orbitals, which aren't counted, often outweigh it.", "The isomer shift is against a source in Pt, from the density at the nucleus by a straight line that is fitted to the measured shifts of 12 sites. It misses those by nearly a fifth of their range, so the shift isn't given as a value."]}, "run_times": {"this_property": ["r²SCAN single point with electric field gradients (6 atoms, 3,840 k-points): 59 s on 16 vCPUs (Intel Xeon).", "r²SCAN single point with electric field gradients on a coarser k-mesh as a check (6 atoms, 1,728 k-points): 83 s on 4 vCPUs (Intel Xeon).", "r²SCAN single point (6 atoms, 945 k-points): 12 s on 16 vCPUs (AMD EPYC).", "Together these used 24 vCPU-minutes."]}}